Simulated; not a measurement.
{"formula": "Rb2ZnH4", "space_group": "Pnma", "property": "point defect", "of": {"defect": "Al on Zn's site"}, "method": {"name": "DD-RSH-CAM supercell at one k-point, with the atoms held where r²SCAN left them after a search in PBEsol, and corrected for its size", "program": "VASP 6.6.1, with our DFT code for the band gap and the permittivities, and pydefect 0.10.1 for the correction", "known_error": "Seventeen donors' levels were 0.19 eV from measured ones on average, but the six deeper than 0.1 eV were 0.4 off and the worst 1.7."}, "notes": ["Charges from +1 to −1 were calculated, in a supercell of 56 atoms whose images lie 10.1 Å apart. There, at one mean-value k-point, away from Γ, VASP relaxed twelve defect structures with PBEsol, and then, with r²SCAN, the best at each charge that the defect held. A relaxation stops, often at its first step in the second functional, once it is predicted to gain under 4 meV more in the first or 8 meV in the second, and that gain is counted. One that runs out of steps may have up to 50 meV left. The size correction (after Kumagai and Oba) uses a static permittivity of 6.5 to 7.2 by axis.", "Only the nearest neighbours are listed, so longer bonds may be left out.", "The remaining notes are on the crystal's structure and ground state.", "The gap in r²SCAN is typically 20 to 30% too narrow, by our tests."], "structure": {"cell": {"a": 8.142, "b": 5.997, "c": 10.55}, "sites": [["Rb", "4c", 0.0172, 0.25, 0.185], ["Rb", "4c", 0.3407, 0.25, 0.9045], ["Zn", "4c", 0.2578, 0.25, 0.5825], ["H", "4c", 0.1949, 0.25, 0.4337], ["H", "4c", 0.459, 0.25, 0.5937], ["H", "8d", 0.1835, 0.0261, 0.652]], "relaxed_in": "r²SCAN", "starting_structure": "a calculated one from the Materials Project"}, "values": {"host_band_gap_eV": 6.87, "stable_charges": [1, 0, -1], "transition_levels": [{"charges": "+1/0", "above_valence_band_eV": 5.18, "below_conduction_band_eV": 1.69}, {"charges": "0/-1", "above_valence_band_eV": 5.42, "below_conduction_band_eV": 1.46}]}, "ground_state": {"method": "r²SCAN", "program": "our DFT code", "energy_above_hull_meV_per_atom": 0, "magnetic_order": "none"}, "notes_on_the_results": {"notes": ["VASP then ran DD-RSH-CAM on three of the defect's structures and on the perfect cell, with the atoms held. Those are the states that were stable in r²SCAN or might become so, and the hybrid hasn't tested any other charge. The valence-band top is the perfect cell's highest level, moved by r²SCAN's step from its k-point to the true top, and the gap of 6.9 eV is DD-RSH-CAM's by our DFT code. DD-RSH-CAM's share of exact exchange falls from 100% at short range to 34% at long range, which is the inverse of the crystal's electronic permittivity, and is half way between at 0.4 Å.", "As the Fermi level rises through the gap, the defect's charge goes from +1 to 0, then −1. (+1/0) lies 5.18 eV above the valence-band top and 1.69 eV below the conduction-band bottom. (0/−1) lies 5.42 eV above the valence-band top and 1.46 eV below the conduction-band bottom.", "Counting from the valence-band top, the study from r²SCAN's energies, in HSE06's gap of 5.2 eV, has (+1/0) at 4.00 eV; (0/−1) at 4.41 eV. That puts (+1/0) 1.19 eV and (0/−1) 0.78 eV below HSE06's conduction-band bottom.", "At a charge of +1, it has 4 H at 1.64 Å, where Zn had 4 H at 1.65 Å. At a charge of 0, with one unpaired electron and 46% of the atoms' spin on one Al and one Rb, it has 4 H at 1.67 to 1.77 Å, where Zn had 4 H at 1.65 Å, and one H atom has moved 1.0 Å off its site. At a charge of −1, it has 4 H at 1.71 to 2.01 Å, where Zn had 4 H at 1.65 Å, and lies 0.3 Å off the site, and one H atom has moved 1.3 Å off its site."]}, "run_times": {"this_property": ["Our DFT code, r²SCAN DFPT permittivity and Born charges with their ground state (28 atoms, 24 k-points, further k-points of its own for the field's response): 19 s on 16 vCPUs (AMD EPYC).", "Our DFT code, RPA@r²SCAN dielectric matrix at one q-point with its ground state (28 atoms, 2 k-points, 2,149 empty bands, 100 eV screening cutoff): 1.7 min on 16 vCPUs (AMD EPYC).", "Our DFT code, DD-RSH-CAM single point (28 atoms, 18 k-points): 87 s on 16 vCPUs (AMD EPYC).", "Our DFT code, DD-RSH-CAM's screened stand-in single point with band energies (28 atoms, 18 k-points, bands at 4 k-points): 2.5 min on 16 vCPUs (AMD EPYC).", "Our DFT code, r²SCAN single point (28 atoms, 24 k-points): 13 s on 4 vCPUs (AMD EPYC).", "Our DFT code, HSE06 single point with band energies (28 atoms, 18 k-points, bands at 4 k-points): 2.6 min on 16 vCPUs (AMD EPYC).", "Our DFT code, r²SCAN single point with band energies (28 atoms, 54 k-points, bands at 4 k-points): 7 s on 16 vCPUs (AMD EPYC).", "Our DFT code, r²SCAN DFPT Γ-point phonons, permittivity and Born charges with their ground state (28 atoms, 24 k-points, further k-points of its own for the field's response): 58 s on 16 vCPUs (AMD EPYC).", "pydefect, finite-size charge corrections, 13 runs: 2 s each on 4 vCPUs, summing to 26 s.", "Its runs, timed or not, include those on the perfect crystal, and the semilocal search for the defect's structures."]}}